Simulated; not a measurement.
{"formula": "CsVN2", "space_group": "Fd-3m", "property": "lattice thermal conductivity", "of": {"temperature_K": 600}, "method": {"name": "the phonons' Boltzmann equation with three-phonon, four-phonon and isotope scattering, and wave-like tunnelling between branches, on forces from r²SCAN", "program": "The DFT code, phono3py 4.13 and FourPhonon 1.3, with our own scripts for the force constants", "known_error": "In our test of r²SCAN near 300 K on 7 crystals with such strongly damped phonons, it was typically a factor of 1.4 from the measured value, and mostly too low."}, "notes": ["The crystal is taken as perfectly ordered, and any mixing of its elements on one kind of site, as in a solid solution, would usually lower the conductivity, and greatly if their masses differ widely.", "The conductivity is a mean over directions, for the perfect lattice as it is at 0 K, whether or not that survives to this temperature.", "The force constants were fitted to the forces in 62 randomly displaced supercells, with Born charges found by perturbation theory with r²SCAN.", "The strongest bonds set the cubic forces' share, which says little of a loosely held atom.", "The carriers' medians are weighted by the heat that each mode carries, and that of the free path needn't be the product of the other two. These medians follow whichever modes still carry the heat, so more scattering can raise them.", "Branches are counted from the lowest at each wavevector.", "The phonons' mesh has 1,331 wavevectors, and a listed mode's share of the heat is that of all its equivalent wavevectors together. The modes nearest Γ also stand for the longer waves that the mesh misses, so their shares, and those of the lowest frequencies, depend on the mesh. The four-phonon rates are sampled at random, so the lifetime and share of a mode that is scattered mostly that way can be far off.", "Tunnelling between branches is in the conductivity, and is left out of the shares of the heat and of the medians.", "Wavevectors q are in the reciprocal axes of the conventional cell."], "caution": "Some of these results are doubtful; see the notes after them.", "values": {"conductivity_W_per_m_K": 4.3, "isotopically_pure_conductivity_W_per_m_K": 4.3, "conductivity_in_100_nm_grains_W_per_m_K": 4.1, "frequency_below_which_heat_is_carried_in_100_nm_grains_cm-1": {"50%": 219, "90%": 459}, "percent_of_heat_by_the_lowest_three_branches_in_100_nm_grains": 11, "lattice_thermal_diffusivity_mm2_per_s": 2.0, "isochoric_heat_capacity_MJ_per_m3_K": 2.14, "heat_carriers": {"median_free_path_nm": 2.2, "median_speed_km_per_s": 5.0, "median_lifetime_ps": 0.39, "percent_of_heat_capacity_that_carries_half_the_heat": 14}, "frequency_below_which_heat_is_carried_cm-1": {"50%": 219, "90%": 450}, "percent_of_heat_by_frequency_cm-1": {"0 to 100": 16, "100 to 200": 25, "200 to 300": 35, "300 to 400": 12, "400 to 500": 3, "500 to 600": 4, "600 to 700": 4, "over 700": 1}, "percent_of_heat_by_branch": {"1": 5, "2": 4, "3": 3, "4": 1, "5": 1, "6": 1, "7 to 24": 84}, "modes_that_carry_the_most_heat": [{"branch": 2, "at": "q = (1/11, 1/11, 1/11)", "equivalent_wavevectors": 8, "frequency_cm-1": 18, "speed_km_per_s": 2.5, "lifetime_ps": 21, "percent_of_heat": 1.3}, {"branch": 1, "at": "q = (1/11, 1/11, 1/11)", "equivalent_wavevectors": 8, "frequency_cm-1": 18, "speed_km_per_s": 2.5, "lifetime_ps": 21, "percent_of_heat": 1.3}, {"branch": 3, "at": "q = (1/11, 1/11, 1/11)", "equivalent_wavevectors": 8, "frequency_cm-1": 37, "speed_km_per_s": 4.9, "lifetime_ps": 4.6, "percent_of_heat": 1.1}, {"branch": 1, "at": "q = (3/11, 1/11, 1/11)", "equivalent_wavevectors": 24, "frequency_cm-1": 34, "speed_km_per_s": 2.5, "lifetime_ps": 8.0, "percent_of_heat": 1.1}, {"branch": 12, "at": "q = (7/11, 5/11, 1/11)", "equivalent_wavevectors": 48, "frequency_cm-1": 258, "speed_km_per_s": 7.7, "lifetime_ps": 0.42, "percent_of_heat": 0.9}, {"branch": 2, "at": "q = (2/11, 2/11, 0)", "equivalent_wavevectors": 12, "frequency_cm-1": 34, "speed_km_per_s": 2.7, "lifetime_ps": 9.0, "percent_of_heat": 0.8}, {"branch": 2, "at": "q = (2/11, 0, 0)", "equivalent_wavevectors": 6, "frequency_cm-1": 25, "speed_km_per_s": 3.1, "lifetime_ps": 11, "percent_of_heat": 0.8}, {"branch": 1, "at": "q = (2/11, 0, 0)", "equivalent_wavevectors": 6, "frequency_cm-1": 25, "speed_km_per_s": 3.1, "lifetime_ps": 11, "percent_of_heat": 0.8}], "heat_capacity_weighted_anharmonic_linewidth_percent_of_frequency": 5.8, "cubic_forces_at_classical_thermal_displacements_percent_of_harmonic": 21, "four_phonon_percent_of_heat_carrying_phonons_scattering": 27, "tunnelling_percent_of_conductivity": 26}, "structure": {"origin_choice": 2, "cell": {"a": 8.316}, "sites": [["Cs", "8a", 0.125, 0.125, 0.125], ["V", "8b", 0.375, 0.375, 0.375], ["N", "16d", 0.5, 0.5, 0.5]], "relaxed_in": "r²SCAN", "starting_structure": "a calculated one from the Materials Project"}, "ground_state": {"method": "r²SCAN", "program": "dft", "energy_above_hull_meV_per_atom": 0, "magnetic_order": "none"}, "notes_on_the_results": {"notes": ["The conductivity would be 33% higher without four-phonon scattering, and 3% lower in the relaxation-time approximation.", "Our own correction for the longest sound waves, which phono3py's mesh samples poorly, gives 2% of the conductivity.", "The grains' walls are taken to scatter every phonon. The conductivity in grains includes 1.1 W/(m K) of tunnelling, which was calculated again with the walls' scattering added to the modes' widths.", "Tunnelling isn't calculated again for the mean values without four-phonon scattering and with one isotope of each element, but is held at 1.1 W/(m K).", "By the fitted force constants, the lowest optical mode at Γ is 91 cm⁻¹, with 37% of its kinetic energy on V, 37% on Cs and 26% on N; and the lowest mode of the waves that double the cell, at X, is 41 cm⁻¹, moving the atoms mostly across the wavevector, with 96% of its kinetic energy on Cs. A mode can be low because its atoms are heavy, so these shares needn't show which atom is held most loosely.", "At 600 K its phonons are strongly damped. Heat then also shifts their frequencies, which is left out, and can change the value by a third or more.", "A separate calculation of its harmonic spectrum, by frozen waves, found no imaginary mode at its own wavevectors.", "The remaining notes are on the crystal's structure and ground state.", "At its size, the gap in r²SCAN is typically 20 to 40% too narrow, by our tests, and can be under half the real one."]}, "run_times": {"this_property": ["Drawing of randomly displaced supercells: 1 s on 4 vCPUs (AMD EPYC).", "r²SCAN single point, 64 runs: from 6 s (24 atoms, 12 k-points) to 66 s (32 atoms, 12 k-points) on 4 vCPUs, summing to 21 min.", "r²SCAN single point, 2 runs (40 atoms, 12 k-points): 10 to 11 s each on 16 vCPUs (Intel Xeon).", "r²SCAN DFPT permittivity and Born charges with their ground state (8 atoms, 7×7×7 k-mesh, further k-points of its own for the field's response): 26 s on 4 vCPUs (AMD EPYC 9R45).", "phono3py and FourPhonon, phonon Boltzmann transport with three-phonon scattering and randomly sampled four-phonon processes, after a fit of force constants to given forces (8 atoms, 1,331 three-phonon q-points): 62 s on 16 vCPUs (AMD EPYC).", "Together these used 1.8 vCPU-hours."]}}